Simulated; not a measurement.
{"series": "Loss of X from In(NEt2)X2 as a radical, in the gas", "what_changes": "the ligand X", "about": "These values are gathered from the members' own records, and the series may have further members that aren't given here. A pair of members is compared in the methods that have both. The methods disagree on it if two put it in opposite orders, each by more than any stated margin, and it's otherwise too close to tell if one is within that margin. Signs are counted likewise. A percentage is null where the mean size is within the margin. Agreement between methods doesn't show that they're right.", "quantities": [{"quantity": "the reaction's enthalpy at 298 K, in kJ/mol", "methods_and_checks": ["Single points, in Gaussian bases, on PBE0-D3(BJ) structures, with shared vibrational and spin–orbit terms. CCSD(T) is in a triple-zeta basis, with MP2's correction to quadruple zeta. A member may never have been made. The check that follows covers only the members that are marked as within it. On 36 measured main-group bond enthalpies (nearly all to H, halogens or alkyls, and none of them to Ga or In), ωB97M-V is off by a mean of 10 kJ/mol (3.1%), and passes the marks that were set beforehand."], "members": [{"member": "InH2(NEt2) (X = H)", "ωB97M-V": 304.2, "PBE0-D3(BJ)": 287.1, "r²SCAN-D4": 286.8, "ωB97M(2)": 300.9, "CCSD(T)": 301.5}, {"member": "InMe2(NEt2) (X = Me)", "ωB97M-V": 270.9, "PBE0-D3(BJ)": 256.6, "r²SCAN-D4": 236.6, "ωB97M(2)": 270.5, "CCSD(T)": 266.0}, {"member": "InCl2(NEt2) (X = Cl)", "ωB97M-V": 365.7, "PBE0-D3(BJ)": 354.0, "r²SCAN-D4": 349.9, "ωB97M(2)": 370.3, "CCSD(T)": 355.3}], "agreement": {"margin": 4.0, "all methods": {"on_each_member's_sign": {"agree": 3, "disagree": 0}, "on_each_pair's_order": {"agree": 3, "disagree": 0}}, "PBE0-D3(BJ) against ωB97M-V": {"on_each_member's_sign": {"agree": 3, "disagree": 0}, "on_each_pair's_order": {"agree": 3, "disagree": 0}, "mean_difference": -14.4, "mean_absolute_difference_as_percent_of_the_mean_size": 4.6, "mean_absolute_difference_in_changes_between_members_as_percent_of_their_mean_size": 5.7}, "r²SCAN-D4 against ωB97M-V": {"on_each_member's_sign": {"agree": 3, "disagree": 0}, "on_each_pair's_order": {"agree": 3, "disagree": 0}, "mean_difference": -22.5, "mean_absolute_difference_as_percent_of_the_mean_size": 7.2, "mean_absolute_difference_in_changes_between_members_as_percent_of_their_mean_size": 19.5}, "ωB97M(2) against ωB97M-V": {"on_each_member's_sign": {"agree": 3, "disagree": 0}, "on_each_pair's_order": {"agree": 3, "disagree": 0}, "mean_difference": 0.3, "mean_absolute_difference_as_percent_of_the_mean_size": 0.9, "mean_absolute_difference_in_changes_between_members_as_percent_of_their_mean_size": 8.3}, "CCSD(T) against ωB97M-V": {"on_each_member's_sign": {"agree": 3, "disagree": 0}, "on_each_pair's_order": {"agree": 3, "disagree": 0}, "mean_difference": -6.0, "mean_absolute_difference_as_percent_of_the_mean_size": 1.9, "mean_absolute_difference_in_changes_between_members_as_percent_of_their_mean_size": 8.1}}}, {"quantity": "the length of the bond that breaks, in Å", "methods_and_checks": ["Relaxed in PBE0-D3(BJ), in the DFT code. On 33 measured gas-phase bond lengths, PBE0-D3(BJ) is off by a mean of 0.009 Å (0.5%), and passes the marks that were set beforehand."], "members": [{"member": "InH2(NEt2) (X = H)", "PBE0-D3(BJ)": 1.719}, {"member": "InMe2(NEt2) (X = Me)", "PBE0-D3(BJ)": 2.15}, {"member": "InCl2(NEt2) (X = Cl)", "PBE0-D3(BJ)": 2.324}]}]}